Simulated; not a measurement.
{"formula": "Ag2Zn6Al", "space_group": "C2/c", "property": "relaxed structure and formation energy", "method": {"name": "r²SCAN", "program": "dft", "known_error": "On alloys and other crystals with few anions or none in our tests, it missed measured formation enthalpies by 0.05 eV per atom and volumes by 1.5% on average. Its competing phases and elements may have used any of our builds. Put on one zero, their energies agreed within 0.13 meV per atom in nine of ten, but about one magnetic run in fifty ended in another state."}, "notes": ["A learned potential took the relaxation's first steps, and DFT finished it. No distortion of lower symmetry was looked for, except any that an order of spins or orbitals brings, so the crystal may be unstable against one.", "The hull is built from a list of measured and predicted phases of these elements, in the same method. Most of those were relaxed by a learned potential and then loosely by DFT, which in a few left the potential's cell as it was.", "In our tests the cohesive energies of 22 transition metals missed by 0.4 eV per atom on average, and a compound carries its elements' errors in proportion.", "The states at the Fermi level are averaged over about 0.1 eV.", "A label such as Zn1 counts that element's sites, in the structure's order.", "The formation energy is relative to fcc Ag, hcp Zn and fcc Al.", "Our list of phases has no other structure of this formula, so none was compared."], "caution": "Some of these results are doubtful; see the notes after them.", "values": {"formation_energy_eV_per_atom": 0.023, "energy_above_hull_meV_per_atom": 59, "cohesive_energy_eV_per_atom": 1.99, "band_gap_eV": 0.0, "states_at_fermi_level_per_eV_per_atom": 0.21, "unenhanced_sommerfeld_coefficient_mJ_per_K2_per_mol_of_atoms": 0.49, "density_g_per_cm3": 7.46, "volume_Å3_per_atom": 15.7, "magnetic_order": "none", "dimensions_of_bonding": 3, "is_polar": false, "nearest_neighbours_Å": {"Zn–Zn": 2.52, "Ag–Zn": 2.64, "Zn–Al": 2.67}, "neighbours": {"Ag": "8 Zn at 2.64 to 2.96 Å, 1 Al at 2.69 Å and 2 Ag at 2.92 and 2.96 Å", "Zn1": "5 Zn at 2.52 to 2.86 Å, 3 Ag (1 at 2.64, 1 at 2.67 and 1 at 2.70 Å) and 2 Al at 2.68 and 2.74 Å", "Zn2": "8 Zn at 2.56 to 2.98 Å, 1 Al at 2.72 Å and 2 Ag at 2.85 and 2.93 Å", "Zn3": "5 Zn (3 at 2.56 and 2 at 2.64 Å), 2 Al at 2.67 and 2.77 Å and 3 Ag (1 at 2.77, 1 at 2.82 and 1 at 2.96 Å)", "Al": "10 Zn at 2.67 to 2.77 Å and 2 Ag at 2.69 Å [distorted icosahedron]"}, "lowest_mixture_of_other_formulas": [{"formula": "AgZn2", "space_group": "Fd-3m", "share_of_atoms": 0.444, "formation_energy_eV_per_atom": -0.048, "structure_is_by_analogy": true}, {"formula": "AgZn5", "space_group": "P-62m", "share_of_atoms": 0.444, "formation_energy_eV_per_atom": -0.032, "structure_is_from": "OQMD"}, {"formula": "Al", "share_of_atoms": 0.111}], "energy_above_that_mixture_meV_per_atom": 59}, "structure": {"cell": {"a": 7.45, "b": 11.098, "c": 7.83, "beta": 119.2}, "sites": [["Ag", "8f", 0.2155, 0.2484, 0.2974], ["Zn", "8f", 0.0602, 0.4138, 0.4361], ["Zn", "8f", 0.1605, -0.0001, 0.6887], ["Zn", "8f", 0.133, 0.1533, 0.9327], ["Al", "4e", 0, 0.6255, 0.25]], "relaxed_in": "r²SCAN", "before_relaxation": {"source": "a calculated one from the Alexandria database", "space_group": "C2/c", "cell": {"a": 7.901, "b": 11.153, "c": 7.775, "beta": 118.81}, "sites": [["Ag", "8f", 0.1911, 0.2064, 0.274], ["Zn", "8f", 0.0133, 0.4025, 0.4195], ["Zn", "8f", 0.1368, 0.0775, 0.5489], ["Zn", "8f", 0.1668, 0.1403, 0.9098], ["Al", "4e", 0, 0.6173, 0.25]]}}, "notes_on_the_results": {"notes": ["The crystal's relaxation moved far from the starting structure.", "No lower state came from starting with parallel spins.", "Its electrons could fill whole bands, but these overlap the next by at least 1.91 eV."]}, "run_times": {"relaxation_and_ground_state": ["The learned potential PET-MAD, first guess at the structure, which DFT may not use (18 atoms): 10 s on 4 vCPUs (AMD EPYC).", "r²SCAN single point (18 atoms, 36 k-points, spin-polarised): 37 s on 4 vCPUs (Intel Xeon).", "r²SCAN single point, 4 runs (18 atoms): from 8 s (135 k-points, light settings) to 22 s (360 k-points) on 16 vCPUs, summing to 54 s.", "r²SCAN relaxation, 2 runs (18 atoms): 45 s (360 k-points, 7 steps) and 50 s (150 k-points, 14 steps) on 16 vCPUs (Intel Xeon).", "r²SCAN single point with band energies (18 atoms, 180 k-points, bands at 252 k-points): 64 s on 16 vCPUs (Intel Xeon).", "Together these used 60 vCPU-minutes."]}}